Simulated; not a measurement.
{"stack_from_the_bottom_up": "Mo(110) | 4 atomic planes of Ti(0001) | Ru(0001)", "subject": "The electrical resistance and the adhesion of a thin crystalline layer between two conductors, as at the floor of a via in a chip's wiring.", "series": ["Mo(110) | 4 atomic planes of Ti(0001) | another conductor (what changes is that conductor, and with it the match of the lattices)", "Ru(0001) | 4 atomic planes of Ti(0001) | another conductor (what changes is that conductor, and with it the match of the lattices)", "Liners between Mo(110) and Ru(0001) (what changes is the liner, which is one sheet, a film of about 1 nm, or a few such films)"], "method": {"structure": "Plane-wave PAW r²SCAN in our DFT code, at 0 K, with a smooth cutoff centred on 450 eV and no spin–orbit coupling. The slab has 155 atoms and 76 Å², with vacuum beyond it and a dipole correction. Its crystals share one plane lattice, at which each bulk was relaxed along the normal. Each lead's outer planes keep that bulk's spacing, and the upper ones move as one block. The rest was relaxed with 10 k-points in the plane and 0.2 eV of Gaussian smearing, without spin.", "search": "The learned potentials PET-MAD-XS and PET-MAD proposed forms, in 360 relaxations and short anneals. Those varied each crystal's translation and twin, and the number of each lead's atoms at its face (by whole formula units), which come from or go to its bulk. 2 of 2 independent searches ended within 0.01 J/m² of PET-MAD's lowest. r²SCAN relaxed 4 forms, and the lowest that kept both leads' crystals whole is given. The faces, their terminations and orientation, and the repeat were chosen, and not searched. The interfaces were kept sharp, so mixing and reaction weren't tried.", "resistance": "Landauer transmission at zero bias between two semi-infinite perfect crystals, from plane-wave PAW DFT in our DFT code, in r²SCAN, PBEsol and LAK (the meta-GGA of Lebeda, Aschebrock and Kümmel), all on one structure. The junction's potential comes from a slab of 282 atoms, with about 15 Å or more of each crystal, k-points that span 38 Å or more, a Gaussian smearing of 0.1 eV and no search for lower electronic states. Each crystal's potential comes from a bulk run of its own. The plane waves fade out smoothly around 450 eV in r²SCAN, 360 eV in PBEsol and 570 eV in LAK. The conductance per area, G, is averaged over the electrons' energies at 300 K, with the atoms at rest, and is summed over 74 inequivalent k-points in r²SCAN, on a fixed mesh of 18×8. With G₁ and G₂ the perfect crystals' ballistic conductances, the specific resistance is 1/G − (1/G₁ + 1/G₂)/2, a formula that takes the arriving electrons' directions to be randomised. 1 fΩ m² is 10⁻¹⁵ Ω m².", "adhesion": "The work of adhesion parts two materials. A bare lead is left with a perfect, pure face, for which any atoms come from or go to its bulk, and a film stays on its other side. Each half keeps the stack's plane lattice, and was shaken and relaxed by r²SCAN, with no search for reconstructions. The energies are single points with 22 k-points and 0.15 eV of smearing, extrapolated to none, each with a search for lower electronic states, which tries other magnetic orders in r²SCAN only. PBEsol and RPBE use r²SCAN's structures, scaled evenly to their own mean volume of the two leads."}, "checks_and_errors": {"resistance": "This method missed its lab check. On sharp joins of 27 pairs of elemental metals, the main method differed from the resistances measured in cold, mostly sputtered multilayers by a factor of 1.8 on average, with 16 too high, and several off by over threefold. A magnet counted by a quarter of the sum of its two spins' resistances. Without the 4 pairs that mix most in those samples the mean factor was 1.6. Where two pairs' measurements differ by over 75%, it ordered them rightly 83% of the time. Through a layer of h-BN it was many orders of magnitude under the one measurement, whose transferred sheet may not have been in clean contact. We found no usable measurement for a conducting liner, a residue or a compound's join. As a second code, SIESTA with TBtrans repeated 88 of our smaller junctions in PBEsol, on the same structures and by the same formula. Of those, 53 had a liner or residue, and 81 were drawn at random. It gave no result on 2 more. It hadn't finished 2 more. Our DFT code's whole resistance differed from SIESTA's by a median 1.9%, and by at most 17%.", "adhesion": "Works of adhesion missed our lab check, on 12 similar pairs, nearly all with Cu. Clean cells at 0 K differed from the measurements, most of which were made hot, by 99% of their size on average (10 too high).", "our_tests_of_these_stacks": "In 12 stacks, longer leads with refined k-points moved the resistance by under 4%, but by 9% through graphene. In eight, denser k-points moved the work by under 1%. Relaxing 4 Å more of each lead moved the work by up to 3%, and the resistance by up to 4% in six joins and by 5, 9 and 21% through three crystalline films. In 11 such stacks drawn at random, a search of twice the effort from another seed found a form over 0.01 J/m² lower once, by 0.08 J/m². The match matters more: Mo(001) | TiN(001) | Mo(001) had about three times the resistance and twice the adhesion with Mo[100] along TiN[110], atom for atom, as with their cube axes aligned, at 8:9 cells.", "limits": "The film has no vacancies or grain boundaries, and its atoms are at rest, so it lacks a real film's own resistivity, and its resistance needn't rise with its thickness. A real liner is often amorphous, off its formula or oxidised. A small repeat has no widely spaced misfit dislocations, and fixes the crystals' orientation and strain."}, "layers_in_r²SCAN": {"lower Mo": {"crystal": "bcc", "surface_cells": 11, "principal_strains_in_the_plane_percent": [0.9, -2.7], "strain_along_the_normal_percent": 1.0}, "Ti": {"crystal": "hcp", "surface_cells": 10, "principal_strains_in_the_plane_percent": [3.6, -2.0], "height_from_its_lowest_atom_to_its_highest_A": 7.03, "mean_and_largest_distance_of_an_atom_from_its_crystal's_site_A": [0.11, 0.33], "least_angle_between_its_closest_rows_and_those_of_the_crystal_below_deg": 0}, "upper Ru": {"crystal": "hcp", "surface_cells": 12, "principal_strains_in_the_plane_percent": [2.3, -2.6], "strain_along_the_normal_percent": 0.1, "least_angle_between_its_closest_rows_and_those_of_the_crystal_below_deg": 28}, "atoms_added_to_the_lower_and_the_upper_lead's_perfect_face": [0, 0]}, "resistance": {"by_method": {"r²SCAN": {"specific_resistance_fOhm_m2": 2.63, "conductance_per_fOhm_m2": 0.2978, "perfect_crystal's_ballistic_conductance_per_fOhm_m2": {"lower Mo": 1.17, "upper Ru": 1.68}, "percent_of_channels_reflected": {"lower Mo": 74.6, "upper Ru": 82.2}, "percent_that_must_reflect_for_want_of_a_channel_at_the_same_wavevector_of_this_cell": {"lower Mo": 2.0, "upper Ru": 31.0}, "change_in_the_resistance_on_every_other_k_point_percent": -0.9}, "PBEsol": {"specific_resistance_fOhm_m2": 2.46, "conductance_per_fOhm_m2": 0.3156, "perfect_crystal's_ballistic_conductance_per_fOhm_m2": {"lower Mo": 1.21, "upper Ru": 1.67}, "percent_of_channels_reflected": {"lower Mo": 73.9, "upper Ru": 81.1}, "percent_that_must_reflect_for_want_of_a_channel_at_the_same_wavevector_of_this_cell": {"lower Mo": 2.0, "upper Ru": 29.0}, "change_in_the_resistance_on_every_other_k_point_percent": -2.3}, "LAK": {"specific_resistance_fOhm_m2": 2.86, "conductance_per_fOhm_m2": 0.2778, "perfect_crystal's_ballistic_conductance_per_fOhm_m2": {"lower Mo": 1.13, "upper Ru": 1.69}, "percent_of_channels_reflected": {"lower Mo": 75.4, "upper Ru": 83.5}, "percent_that_must_reflect_for_want_of_a_channel_at_the_same_wavevector_of_this_cell": {"lower Mo": 1.0, "upper Ru": 34.0}, "change_in_the_resistance_on_every_other_k_point_percent": 0.5}}, "range_across_methods_as_percent_of_their_mean": 15.3, "what_it_adds_to_a_via_of_10_by_10_nm_in_r²SCAN_ohm": 26.3}, "adhesion": {"lower Mo | Ti": {"work_of_adhesion_J_m2": {"r²SCAN": 4.72, "PBEsol": 5.06, "RPBE": 4.21}, "work_functions_of_the_parted_faces_in_r²SCAN_eV": {"lower half": 4.61, "upper half": 4.02}}, "Ti | upper Ru": {"work_of_adhesion_J_m2": {"r²SCAN": 5.09, "PBEsol": 5.37, "RPBE": 4.42}, "work_functions_of_the_parted_faces_in_r²SCAN_eV": {"lower half": 4.01, "upper half": 4.98}}}, "with_copper_for_comparison": {"Cu(111) | 4 atomic planes of Ti(0001) | Cu(111)": {"specific_resistance_fOhm_m2": {"r²SCAN": 4.98, "PBEsol": 4.11, "LAK": 5.56}, "work_of_adhesion_J_m2": {"r²SCAN": 3.36, "PBEsol": 3.64, "RPBE": 2.73}}}, "bonds_and_charges_in_r²SCAN": {"lower Mo | Ti": {"spacing_of_the_two_first_layers_A": 2.28, "their_ranges_of_heights_A": [0.12, 0.08], "pairs_of_the_two_materials": {"Mo-Ti": {"shortest_A": 2.66, "within_3.48_A": {"per_nm2": 48.8, "mean_A": 2.95}}}, "atoms_at_the_interface": {"lower Mo": {"Mo": {"atoms": 11}}, "Ti": {"Ti": {"atoms": 10}}}}, "Ti | upper Ru": {"spacing_of_the_two_first_layers_A": 2.15, "their_ranges_of_heights_A": [0.14, 0.07], "pairs_of_the_two_materials": {"Ti-Ru": {"shortest_A": 2.35, "within_3.48_A": {"per_nm2": 50.1, "mean_A": 2.84}}}, "atoms_at_the_interface": {"Ti": {"Ti": {"atoms": 10}}, "upper Ru": {"Ru": {"atoms": 12}}}}, "the leads' deeper relaxed planes": {"lower Mo": {"Mo": {"atoms": 22}}, "upper Ru": {"Ru": {"atoms": 24}}}}, "notes": ["In RPBE the program warned that its search may have missed a lower electronic state of the lower half of cut 2.", "r²SCAN found moments of up to 1.4 μB in the upper half of cut 1 and 1.4 μB in the lower half of cut 2, counting the slab's far faces.", "PBEsol found moments of up to 0.3 μB in the upper half of cut 1 and 0.4 μB in the lower half of cut 2, counting the slab's far faces.", "RPBE found moments of up to 1.0 μB in the upper half of cut 1 and 1.0 μB in the lower half of cut 2, counting the slab's far faces."], "structure": {"about": "The relaxed slab. Its first 22 atoms and its next 24 are perfect crystal, which the lower and the upper lead continue.", "cell_A": [[5.27, 0.0, 0.0], [0.0, 14.3817, 0.0], [0.0, 0.0, 42.0]], "atoms_A": [["Mo", 0.479, 2.615, 8.75], ["Mo", 0.958, 5.23, 8.75], ["Mo", 1.437, 7.845, 8.75], ["Mo", 1.916, 10.459, 8.75], ["Mo", 2.395, 13.074, 8.75], ["Mo", 2.875, 1.307, 8.75], ["Mo", 3.354, 3.922, 8.75], ["Mo", 3.833, 6.537, 8.75], ["Mo", 4.312, 9.152, 8.75], ["Mo", 4.791, 11.767, 8.75], ["Mo", 0.0, 0.0, 8.75], ["Mo", 1.916, 3.269, 6.5], ["Mo", 2.395, 5.883, 6.5], ["Mo", 2.875, 8.498, 6.5], ["Mo", 3.354, 11.113, 6.5], ["Mo", 3.833, 13.728, 6.5], ["Mo", 4.312, 1.961, 6.5], ["Mo", 4.791, 4.576, 6.5], ["Mo", 0.0, 7.191, 6.5], ["Mo", 0.479, 9.806, 6.5], ["Mo", 0.958, 12.421, 6.5], ["Mo", 1.437, 0.654, 6.5], ["Ru", 5.031, 2.341, 33.244], ["Ru", 2.396, 2.341, 33.244], ["Ru", 1.078, 4.738, 33.244], ["Ru", 3.713, 4.738, 33.244], ["Ru", 2.396, 7.134, 33.244], ["Ru", 5.031, 7.134, 33.244], ["Ru", 3.713, 9.531, 33.244], ["Ru", 1.078, 9.531, 33.244], ["Ru", 5.031, 11.928, 33.244], ["Ru", 2.396, 11.928, 33.244], ["Ru", 1.078, 14.325, 33.244], ["Ru", 3.713, 14.325, 33.244], ["Ru", 3.713, 1.523, 35.377], ["Ru", 1.078, 1.523, 35.377], ["Ru", 5.031, 3.92, 35.377], ["Ru", 2.396, 3.92, 35.377], ["Ru", 1.078, 6.317, 35.377], ["Ru", 3.713, 6.317, 35.377], ["Ru", 2.396, 8.714, 35.377], ["Ru", 5.031, 8.714, 35.377], ["Ru", 3.713, 11.111, 35.377], ["Ru", 1.078, 11.111, 35.377], ["Ru", 5.031, 13.508, 35.377], ["Ru", 2.396, 13.508, 35.377], ["Mo", 1.438, 0.662, 15.54], ["Mo", 1.817, 3.298, 15.514], ["Mo", 2.316, 5.891, 15.441], ["Mo", 2.95, 8.509, 15.436], ["Mo", 3.488, 11.104, 15.473], ["Mo", 3.894, 13.72, 15.533], ["Mo", 4.257, 1.982, 15.536], ["Mo", 4.682, 4.59, 15.459], ["Mo", 5.263, 7.198, 15.459], ["Mo", 0.602, 9.82, 15.416], ["Mo", 1.069, 12.407, 15.511], ["Mo", 2.871, 1.314, 13.296], ["Mo", 3.333, 3.929, 13.258], ["Mo", 3.823, 6.546, 13.189], ["Mo", 4.343, 9.144, 13.204], ["Mo", 4.821, 11.772, 13.255], ["Mo", 0.012, 0.007, 13.296], ["Mo", 0.466, 2.621, 13.281], ["Mo", 0.935, 5.242, 13.23], ["Mo", 1.45, 7.844, 13.176], ["Mo", 1.953, 10.458, 13.231], ["Mo", 2.42, 13.08, 13.281], ["Mo", 4.308, 1.959, 11.018], ["Mo", 4.788, 4.566, 10.995], ["Mo", 0.004, 7.188, 10.98], ["Mo", 0.488, 9.819, 10.985], ["Mo", 0.972, 12.433, 11.011], ["Mo", 1.44, 0.657, 11.021], ["Mo", 1.91, 3.263, 11.01], ["Mo", 2.397, 5.873, 10.984], ["Mo", 2.878, 8.507, 10.979], ["Mo", 3.368, 11.126, 10.998], ["Mo", 3.842, 13.737, 11.018], ["Ti", 2.419, 10.153, 17.726], ["Ti", 5.111, 11.57, 17.76], ["Ti", 2.58, 12.966, 17.784], ["Ti", 0.059, -0.012, 17.795], ["Ti", 2.817, 1.381, 17.785], ["Ti", 0.272, 2.782, 17.792], ["Ti", 2.987, 4.217, 17.761], ["Ti", 0.325, 5.636, 17.755], ["Ti", 2.723, 7.169, 17.802], ["Ti", 5.138, 8.709, 17.723], ["Ti", 4.276, 10.084, 20.004], ["Ti", 1.643, 11.541, 20.055], ["Ti", 4.33, 12.988, 20.09], ["Ti", 1.733, 0.064, 20.098], ["Ti", 4.386, 1.472, 20.132], ["Ti", 1.835, 2.885, 20.082], ["Ti", 4.485, 4.32, 20.09], ["Ti", 1.828, 5.707, 20.078], ["Ti", 4.464, 7.166, 20.012], ["Ti", 1.699, 8.653, 20.011], ["Ti", 2.75, 10.091, 22.375], ["Ti", 0.078, 11.482, 22.382], ["Ti", 2.727, 12.973, 22.371], ["Ti", 0.141, -0.006, 22.409], ["Ti", 2.763, 1.451, 22.426], ["Ti", 0.195, 2.918, 22.406], ["Ti", 2.787, 4.3, 22.372], ["Ti", 0.119, 5.815, 22.371], ["Ti", 2.796, 7.215, 22.353], ["Ti", 0.071, 8.65, 22.329], ["Ti", 4.347, 10.033, 24.707], ["Ti", 1.836, 11.554, 24.66], ["Ti", 4.393, 12.887, 24.663], ["Ti", 1.792, 0.03, 24.746], ["Ti", 4.559, 1.483, 24.695], ["Ti", 1.836, 2.883, 24.75], ["Ti", 4.383, 4.428, 24.679], ["Ti", 1.814, 5.748, 24.62], ["Ti", 4.376, 7.254, 24.702], ["Ti", 1.629, 8.64, 24.609], ["Ru", 3.607, 1.483, 26.84], ["Ru", 1.033, 1.498, 26.866], ["Ru", 5.09, 3.815, 26.83], ["Ru", 2.427, 3.965, 26.831], ["Ru", 1.021, 6.35, 26.793], ["Ru", 3.657, 6.242, 26.828], ["Ru", 2.473, 8.675, 26.834], ["Ru", 5.071, 8.697, 26.852], ["Ru", 3.668, 11.147, 26.832], ["Ru", 0.986, 11.027, 26.806], ["Ru", 5.065, 13.553, 26.831], ["Ru", 2.437, 13.429, 26.839], ["Ru", 5.008, 2.329, 29.013], ["Ru", 2.388, 2.358, 29.011], ["Ru", 1.067, 4.751, 28.992], ["Ru", 3.717, 4.729, 29.011], ["Ru", 2.381, 7.133, 28.985], ["Ru", 5.022, 7.128, 29.004], ["Ru", 3.712, 9.54, 28.999], ["Ru", 1.091, 9.527, 28.995], ["Ru", 5.026, 11.943, 28.989], ["Ru", 2.379, 11.913, 29.014], ["Ru", 1.076, 14.316, 29.018], ["Ru", 3.712, 14.325, 29.009], ["Ru", 3.705, 1.522, 31.121], ["Ru", 1.075, 1.524, 31.11], ["Ru", 5.028, 3.919, 31.117], ["Ru", 2.388, 3.925, 31.111], ["Ru", 1.074, 6.321, 31.113], ["Ru", 3.708, 6.319, 31.108], ["Ru", 2.394, 8.713, 31.114], ["Ru", 5.026, 8.713, 31.104], ["Ru", 3.713, 11.111, 31.109], ["Ru", 1.072, 11.107, 31.114], ["Ru", 5.025, 13.508, 31.121], ["Ru", 2.392, 13.502, 31.116]]}, "run_times": ["r²SCAN relaxation of a bulk crystal, in our DFT code, 3 runs (1 to 2 atoms): 4 to 7 s each on 8 vCPUs (AMD EPYC).", "r²SCAN relaxation of the bulk crystals on their common plane lattice, in our DFT code (1 atoms): 59 s on 16 vCPUs (Intel Xeon 6975P-C).", "search for the stack's forms with the learned potentials PET-MAD-XS and PET-MAD, 2 runs (155 atoms): 531 to 703 s each on 16 vCPUs (AMD EPYC, Intel Xeon).", "r²SCAN relaxation of the stack, in our DFT code, 4 runs (155 atoms): 471 to 1,044 s each on 32 vCPUs (AMD EPYC, AMD EPYC 9755, Intel Xeon).", "r²SCAN single point, in our DFT code, 4 runs (95 to 155 atoms): 129 to 206 s each on one H100.", "r²SCAN relaxation of one of the parted halves, in our DFT code, 4 runs (55 to 100 atoms): 83 to 1,088 s each on 16 vCPUs (AMD EPYC, AMD EPYC 9R45, Intel Xeon).", "r²SCAN single point, in our DFT code, 2 runs (55 to 60 atoms): 895 to 1,328 s each on 16 vCPUs (Intel Xeon, Intel Xeon 6975P-C).", "PBEsol relaxation of a bulk crystal, in our DFT code, 2 runs (1 to 2 atoms): 6 to 10 s each on 8 vCPUs (AMD EPYC).", "PBEsol single point, in our DFT code, 2 runs (55 to 60 atoms): 337 to 344 s each on 16 vCPUs (AMD EPYC).", "RPBE relaxation of a bulk crystal, in our DFT code, 2 runs (1 to 2 atoms): 6 to 7 s each on 8 vCPUs (AMD EPYC).", "RPBE single point, in our DFT code, 2 runs (55 to 60 atoms): 368 to 1,123 s each on 16 vCPUs (AMD EPYC, Intel Xeon).", "r²SCAN single point, in our DFT code, in which at least one calculation stopped for want of memory, 2 runs: 574 to 970 s each on 16 vCPUs (AMD EPYC, Intel Xeon).", "r²SCAN relaxation of one of the parted halves, in our DFT code, 2 runs (95 to 100 atoms): 28 to 50 s each on one H100.", "r²SCAN single point, in our DFT code (100 atoms): 7,369 s on 32 vCPUs (Intel Xeon).", "PBEsol single point, in our DFT code, 3 runs (95 to 155 atoms): 44 to 53 s each on one H100.", "RPBE single point, in our DFT code, 2 runs (95 to 100 atoms): 3,207 to 4,135 s each on 32 vCPUs (AMD EPYC, Intel Xeon).", "RPBE single point, in our DFT code (155 atoms): 57 s on one H100.", "r²SCAN transmission in our DFT code (282 atoms): 192 s on one H100.", "PBEsol transmission in our DFT code (282 atoms): 156 s on one H100.", "LAK transmission in our DFT code (282 atoms): 232 s on one H100."]}